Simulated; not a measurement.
{"step": "CNH2* → NH2* + C*", "face": "ε-TaN(10-11)", "about": "Part of a network of reactions for the thermal atomic layer deposition of TaN on itself. The slab was cut from the crystal at rev-vdW-DF2's lattice (a = 5.210, c = 2.913 Å), and is 9.2 Å thick, with its lowest 58% of atoms held and N outermost. In rev-vdW-DF2 it had the lowest surface energy of 12 endings with the film's own formula, of 4 low-index faces that aren't polar, each in its smallest cell. In rev-vdW-DF2's tests of this slab with Cl, CO and an adatom, a finer k-mesh than the energies' moved an energy of adsorption by up to 0.02 eV (0.7%), a wider cell (where the site was the same) by 0.006 eV (0.3%), and more held layers by 0.03 eV (1.1%), where the percentages are of those energies' mean size. Vibrations are taken on a rigid slab, so by the reduced mass the stretch of a bond to one of its N, other than H's, can be a quarter or more too low. The film is taken to be this form of the crystal, though it may grow in another, or be amorphous.", "method": "Plane-wave PAW DFT in our DFT code. rev-vdW-DF2 made the structures and vibrations, from starts that learned potentials proposed, and r²SCAN+rVV10, optB88-vdW and RPBE are single points on those structures. optB88-vdW is close kin to rev-vdW-DF2, so their agreement shows little, and RPBE has no dispersion, so it binds large fragments too weakly. A star marks what is adsorbed. Each fragment is alone in its cell on a clean face, where a film that grows is crowded and rough. Energies are electronic, with no zero-point energy unless they say so. The slab is Ta48N48, with its lowest 56 atoms held, in a cell of 1.12 nm² by 25 Å, with a dipole correction. Its k-mesh is 2×2 shifted for structures and 3×3 shifted for energies, which are extrapolated from a Gaussian smearing of 0.2 eV. Each energy had a search for lower electronic states. rev-vdW-DF2's also tested for a magnet, and the other methods have spin only where it found one. Wavenumbers are with the slab held still, so by the reduced mass the stretch of a bond to one of its atoms is too low, by up to about half where that atom is much the lighter. Reactants and products are each at their lowest found, and apart, from runs that aren't among those timed here. Atoms count as bonded within 1.22 times the sum of their covalent radii plus 0.1 Å, and hollows of different stacking aren't told apart.", "search": "The learned potential PET-MAD began 18 scans and 40 guesses with the bonds half made, and refined the lowest, which it also tried at 24 other places. Another learned potential climbed from 32 copies of the lowest tops. DFT tried 2 of the lowest paths, and a lower one may exist. Moves between sites and conformers are taken to be faster than the step. One calculator jumped between all these structures, which is the likely cause of any warning on its trajectory's energy.", "known_errors": ["Against 15 barriers of small molecules on Ru, Rh, Ir and NiAl, derived from measurements (three are those of functionals that match molecular beams, one of them RPBE), the mean absolute error was 0.41 eV (46% of the mean size) in rev-vdW-DF2, 0.50 (55%) in r²SCAN+rVV10, 0.35 (39%) in optB88-vdW and 0.16 (18%) in RPBE. On average rev-vdW-DF2 put the 7 from the gas 0.56 eV (77%) too low, the 5 splittings on the surface 0.29 eV (31%) too low and the 3 recombinations 0.28 eV (22%) too high. In rev-vdW-DF2, 29 differences between them of over 0.2 eV (0.87 on average) were 58% off, and 86% had the right sign. So rev-vdW-DF2 missed our pass mark (0.2 eV and 25%, with differences under 50% off and 85% right in sign). RPBE met it. Trends between faces are barely tested. No measured case had a halogen, a precursor or a large ligand, or was on Mo or a silicide.", "A random 162 steps were searched again on PET-MAD alone, about three times as hard and from another seed. In rev-vdW-DF2 its top was over 0.1 eV lower (about 14% of a typical barrier) in 24, and that much higher in 11. Only 10 of the lower ones were converged saddles that lead to the products, and those were at most 0.5 eV lower.", "As a test of the program alone, VASP made r²SCAN+rVV10 single points on the same structures for 1099 steps of smaller fragments without spin. Its barriers differed from our DFT code's by a mean 0.004 eV (0.6% of their mean size), and by at most 0.03."], "outcome": "The top is a saddle that was converged on DFT's forces, with a negative curvature along its mode. DFT relaxations from its two sides gave the structures before and after it. Those could stop at 0.05 eV/Å, so either may be a shelf and no true minimum.", "top_above_the_reactants_eV": {"rev-vdW-DF2": 1.12, "r²SCAN+rVV10": 1.15, "optB88-vdW": 1.07, "RPBE": 1.19, "range": "0.12 eV, 11% of their mean size (0.08 eV without RPBE)"}, "reaction_energy_eV": {"rev-vdW-DF2": -0.63, "r²SCAN+rVV10": -0.74, "optB88-vdW": -0.73, "RPBE": -0.61, "range": "0.13 eV, 19% of their mean size (0.11 eV without RPBE)", "signs": "agree"}, "rates": {"about": "By transition-state theory, at kT/h over the highest in free energy of the top and the two sides, with no tunnelling, diffusion or count of equivalent paths. Where two fragments meet, a constant is per site, and is to be multiplied by both coverages. The adsorbate's atoms vibrate harmonically on a rigid slab, with imaginary modes and those under 50 cm⁻¹ raised to that, which understates the entropy of what is loosely bound.", "°C": [200, 300, 400], "forward": {"rev-vdW-DF2_zero_point_change_to_the_top_eV": -0.09, "rev-vdW-DF2_prefactor_over_the_top_at_300_°C_per_s": "9.3e+12", "log10_rate_constant_per_s": {"rev-vdW-DF2": [2.0, 4.0, 5.4], "r²SCAN+rVV10": [1.6, 3.7, 5.1], "optB88-vdW": [2.5, 4.4, 5.7], "RPBE": [1.2, 3.4, 4.9], "range": [1.3, 1.0, 0.8], "range_without_RPBE": [0.9, 0.7, 0.6]}}, "backward": {"rev-vdW-DF2_zero_point_change_to_the_top_eV": -0.04, "rev-vdW-DF2_prefactor_over_the_top_at_300_°C_per_s": "9.9e+12", "log10_rate_constant_per_s": {"rev-vdW-DF2": [-5.3, -2.1, 0.2], "r²SCAN+rVV10": [-6.8, -3.3, -0.9], "optB88-vdW": [-5.9, -2.5, -0.2], "RPBE": [-5.8, -2.4, -0.1], "range": [1.5, 1.2, 1.1], "range_without_RPBE": [1.5, 1.2, 1.1]}}}, "in_rev-vdW-DF2": {"apart": {"CNH2*": "C to 3 Ta; N to 1 Ta", "C*": "C to 3 Ta", "NH2*": "N to 2 Ta"}, "along_the_path": {"before": {"eV_against_the_top_on_the_structures_mesh": -0.98, "parting_C1–N2_Å": 1.46, "bonded": "C to 3 Ta; N to 1 Ta"}, "top": {"eV_against_the_top_on_the_structures_mesh": 0.0, "parting_C1–N2_Å": 2.2, "bonded": "C to 3 Ta; N to 1 Ta"}, "after": {"eV_against_the_top_on_the_structures_mesh": -1.77, "parting_C1–N2_Å": 4.66, "bonded": "C to 3 Ta; N to 2 Ta"}}, "at_the_top": {"bonds_to_the_slab_Å": {"C1–Ta(s)": [2.17, 2.17, 2.37], "N2–Ta(s)": [2.13]}, "own_bonds_Å": {"N2–H3": 1.02, "N2–H4": 1.02}, "bader_charge_e": -1.42, "bader_charges_e": {"C1": -1.08, "N2": -1.08, "H3": 0.38, "H4": 0.36}, "work_function_eV": {"clean": 4.28, "with_it": 4.14}, "d_band_centre_of_the_bonded_atoms_when_clean_eV": 0.9, "largest_move_of_a_slab_atom_Å": 0.16, "wavenumbers_cm-1": "418i 210 226 447 478 510 585 638 669 1488 3387 3495", "structure_Å": "C1 0.00 0.00 0.25; N2 -0.19 -1.85 1.42; H3 0.53 -1.71 2.13; H4 -1.12 -1.78 1.84; Ta(s) 1.57 -0.32 -1.22; Ta(s) -1.86 -0.26 -0.84; Ta(s) 0.25 2.23 -0.50; Ta(s) 0.27 -2.83 -0.42"}}, "run_times": ["a search for a fragment's poses with the learned potential PET-MAD (100 atoms): 267 s on 16 vCPUs (Intel Xeon).", "a search for a step's saddles with the learned potential PET-MAD (100 atoms): 1,044 s on 16 vCPUs (AMD EPYC).", "rev-vdW-DF2 search for a saddle and its ends in our DFT code, with the learned potential PET-MAD choosing the steps (100 atoms): 1,422 s on 16 vCPUs (Intel Xeon).", "rev-vdW-DF2 relaxation of a slab in our DFT code (96 atoms): 72 s on 16 vCPUs (AMD EPYC).", "rev-vdW-DF2 single point on a slab in our DFT code, with a search for lower electronic states, 3 runs (96 to 100 atoms): 51 to 1,101 s each on 16 vCPUs (Intel Xeon).", "r²SCAN+rVV10 single point on a slab in our DFT code, with a search for lower electronic states, 2 runs (96 to 100 atoms): 514 to 851 s each on 16 vCPUs (Intel Xeon).", "optB88-vdW single point on a slab in our DFT code, with a search for lower electronic states, 2 runs (96 to 100 atoms): 78 to 274 s each on 16 vCPUs (AMD EPYC, Intel Xeon).", "RPBE single point on a slab in our DFT code, with a search for lower electronic states, 2 runs (96 to 100 atoms): 115 to 153 s each on 16 vCPUs (AMD EPYC, Intel Xeon).", "searches for saddles and their ends with a learned potential, and not DFT (100 atoms): 11 s on one shared H100.", "rev-vdW-DF2 force constants of an adsorbate by finite differences in our DFT code (100 atoms): 718 s on 16 vCPUs (Intel Xeon)."]}